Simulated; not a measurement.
{"formula": "K2PbHgO4", "space_group": "P2/m", "property": "refractive index and optical absorption", "method": {"name": "r²SCAN by independent particles, moved to HSE06's gap, without excitons, local fields, phonons or spin–orbit coupling", "program": "dft", "known_error": "In our tests on 54 crystals with direct gaps over 1.2 eV, it missed the refractive index measured below the gap by 3% on average, while Abbe numbers were about a quarter too high, and absorption near the edge was often only half the measured."}, "notes": ["The onsets share the error of HSE06's gap. In our tests on 150 semiconductors to which it gave 1 to 4 eV, HSE06 missed the measured gap by 0.3 eV on average, and was up to about 1 eV too narrow in ionic ones."], "caution": "Some of these results are doubtful; see the notes after them.", "structure": {"cell": {"a": 6.113, "b": 3.423, "c": 6.447, "beta": 109.51}, "sites": [["K", "1a", 0, 0, 0], ["K", "1e", 0.5, 0.5, 0], ["Pb", "1f", 0, 0.5, 0.5], ["Hg", "1g", 0.5, 0, 0.5], ["O", "2m", 0.2089, 0, 0.7026], ["O", "2n", 0.2398, 0.5, 0.3144]], "relaxed_in": "r²SCAN", "starting_structure": "a calculated one from the Alexandria database"}, "values": {"refractive_index_at_long_wavelengths": 2.11, "electronic_permittivity": 4.47, "refractive_index_at_589_nm": 2.25, "refractive_index_at_589_nm_by_polarisation": {"nearly perpendicular to the ab plane": 2.12, "along b": 2.3, "at 4° from a": 2.32}, "birefringence_at_long_wavelengths": 0.157, "birefringence_at_589_nm": 0.198, "abbe_number": null, "onset_of_direct_absorption_at_1_per_μm_eV": 2.1, "onset_above_band_gap_eV": 0.75, "onset_of_direct_absorption_at_10_per_μm_eV": 3.21, "direct_absorption_at_589_nm_per_μm": 1.0, "efficiency_of_an_ideal_solar_cell_0.5_μm_thick_by_direct_absorption_percent": 15.3}, "ground_state": {"method": "r²SCAN", "program": "dft", "energy_above_hull_meV_per_atom": 22, "magnetic_order": "none"}, "notes_on_the_results": {"notes": ["Every transition is moved up by 0.84 eV, which makes the least direct gap 1.48 eV, as in HSE06. The band gap in HSE06 is 1.35 eV, and without phonons nothing is absorbed between the two.", "The transition across r²SCAN's least direct gap, at Γ, is forbidden or nearly so: its Kane energy 2|p|²/m is under 0.01 eV. The first transition at that point whose mean Kane energy is 1 eV or more lies 1.27 eV higher.", "Direct absorption that is under 1 per μm, but can still matter in a thick piece, begins at the least direct gap of 1.48 eV.", "Some polarisation reaches 1 per μm at 1.84 eV, and at 2.73 eV all of them do, a spread of 0.88 eV. The first polarisation lies along b and the last nearly perpendicular to the ab plane, 90° apart.", "Up to 8 eV, the mean ε₂, smoothed by 0.1 eV, has peaks of 2.8 at 4.0 eV, 4.4 at 6.4 eV and 4.8 at 7.3 eV.", "Light of 589 nm lies above the direct gap, so the index there is the real part of a complex one, which we haven't tested and which can change fast with the wavelength. The mean index rises by 0.0932 from 656 to 486 nm, for an Abbe number of 13.4, which doesn't count, since the crystal absorbs at or near those wavelengths.", "Sunlight (AM1.5G) offers 34.8 mA/cm² above the band gap of 1.35 eV, of which a film 500 nm thick on a mirror, with no reflection at its front, absorbs 16.2 by direct transitions. With only the radiative loss of a perfect absorber with that gap, a film's efficiency would be 15.3%. That is as uncertain as the absorption near the edge.", "The shift exceeds the gap that it corrects, so the strength of the absorption near the edge is uncertain. If p, d or f levels of Pb and Hg form a band edge, spin–orbit coupling mixes them, which can brighten a weak or forbidden transition, though not one that parity forbids, and can shrink the spread between polarisations.", "The remaining notes are on the crystal's structure and ground state.", "At its size, the gap in r²SCAN is typically 20 to 40% too narrow, by our tests, and can be under half the real one."]}, "run_times": {"this_property": ["HSE06 single point (8 atoms, 128 k-points): 12 s on 16 vCPUs (Intel Xeon).", "r²SCAN single point with independent-particle optics (8 atoms, 250 k-points, 65 bands, k·p interpolation between the k-points): 48 s on 4 vCPUs (Intel Xeon).", "r²SCAN single point with independent-particle optics (8 atoms, 250 k-points, 1 k-point for the optics, 12 empty bands): 24 s on 4 vCPUs (Intel Xeon).", "Together these used 8.0 vCPU-minutes."]}}